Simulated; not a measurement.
{"formula": "MgGa6Al", "space_group": "P4/mmm", "property": "orbital make-up of the electronic states", "method": {"name": "r²SCAN, with Löwdin's projections of the states", "program": "our DFT code", "known_error": "In our tests on 61 crystals, our DFT code and VASP agreed within 0.05 eV on a centre and 1 point on a share nine times in ten, but another choice of orbitals often changes a share by 10 to 60% of itself, and typically moves a centre by 0.1 eV, or by 0.3 for an early metal's d and 0.7 for a metal's p."}, "notes": ["Our DFT code projects the states on free atoms' orbitals, made orthogonal by Löwdin's method, and our own script averages over energy, so counts and shares are approximate.", "A shell's centre is the mean energy of the middle 80% of its filled states, over all its element's atoms, and its marks are the means around their 10% and 90% points. Its count includes its share of the bonds, so a formally empty shell has one too.", "Energies are from the Fermi level, and states are counted down to −17 eV. A shell may have gaps between its marks, so its centre is a mean and needn't be a level. Weight in a distant band can pull a mark far out, and the centre too.", "Densities of states are of both spins, and are converged to about 5%, except beside narrow peaks and in dips. Those at the Fermi level are averaged over about 0.1 eV, so beside a steep edge they take in its tail.", "The rest of the states lies in shells that aren't named, such as most elements' outer s, or in no orbital, as between the atoms. Most metals' empty p shells aren't projected on, so their neighbours' counts and shares take in part of that weight."], "structure": {"cell": {"a": 4.037, "c": 9.305}, "sites": [["Mg", "1a", 0, 0, 0], ["Ga", "2h", 0.5, 0.5, 0.1311], ["Ga", "4i", 0, 0.5, 0.3079], ["Al", "1b", 0, 0, 0.5]], "relaxed_in": "r²SCAN", "starting_structure": "a calculated one from the Alexandria database"}, "values": {"filled_shells": {"Ga 4s": {"electrons_per_atom": 1.1, "centre_eV": -6.33, "lower_mark_eV": -10.4, "upper_mark_eV": -1.4}, "Ga 4p": {"electrons_per_atom": 2.2, "centre_eV": -3.98, "lower_mark_eV": -8.9, "upper_mark_eV": -0.8}, "Al 3p": {"electrons_per_atom": 2.0, "centre_eV": -4.28, "lower_mark_eV": -9.2, "upper_mark_eV": -1.1}}, "states_at_the_fermi_level_per_eV_per_atom": 0.33, "mean_states_per_eV_per_atom_in_ranges_from_the_fermi_level": {"−1.5 to 0 eV": 0.32, "−0.3 to 0 eV": 0.33, "0 to 0.3 eV": 0.34, "0 to 1.5 eV": 0.35}, "shares_at_the_fermi_level_percent": {"Ga 4p": 57, "Ga 4s": 23, "Al 3p": 7, "the rest": 13}, "states_at_the_fermi_level_per_eV_per_atom_of_its_element": {"Ga 4s": 0.1, "Ga 4p": 0.25, "Al 3p": 0.19}}, "ground_state": {"method": "r²SCAN", "program": "our DFT code", "energy_above_hull_meV_per_atom": 84, "magnetic_order": "none"}, "notes_on_the_results": {"notes": ["Within 1.5 eV of the Fermi level the density of states, per eV and atom and averaged over about 0.1 eV, is highest (0.41) at +1.20 eV. Within 1.5 eV of the Fermi level it is lowest (0.28) at −0.50 eV.", "The remaining notes are on the crystal's structure and ground state.", "The crystal's relaxation began in space group C2/m with 8 atoms in the primitive cell, and ended within 0.03 Å of the higher symmetry of space group P4/mmm."]}, "run_times": {"this_property": ["Our DFT code, r²SCAN single point with density of states (8 atoms, 324 k-points, 1,792-point k-mesh for the density of states): 34 s on 16 vCPUs (Intel Xeon)."]}}